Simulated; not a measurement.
{"formula": "FrFeS2", "space_group": "C2/c", "property": "magnetocrystalline anisotropy and orbital moments", "method": {"name": "r²SCAN with spin–orbit coupling, in the projected form, by second variation", "program": "dft", "known_error": "On insulators with first-row d³ or high-spin d⁵ ions in our tests, it missed the measured anisotropy by up to 0.35 meV per magnetic atom. On eight of those in the DFT code, second variation missed by up to 0.13 meV, which was half of that crystal's measured value, and gave the wrong sign for one with a tiny anisotropy. r²SCAN has no unique form for spins that can tilt. On 60 random magnets with small cells, in the DFT code but with older PAW data and coarser k-meshes, the spin–orbit part in its multicollinear form, which we trust less, differed from the projected form's by a median of 21%, and had the other sign for 6. In the projected form, second variation came within 10% of self-consistent runs for 56 of the 58 of those that had both."}, "notes": ["With so heavy an element, second variation can be a third off a self-consistent result.", "The anisotropy is for 0 K, and includes the dipolar energy. We haven't tested the orbital moments against measurements.", "The remaining notes are on the crystal's structure and ground state.", "Nearly all the compounds of Fr from which the hull is built are copies of like elements' compounds, so a missing competing phase is likelier than usual.", "Without a U, the gap in r²SCAN+rVV10 of a compound with moments on an open d shell can be several times too narrow.", "r²SCAN+rVV10 can choose the wrong magnetic order, or give one to a crystal that really has none."], "caution": "Some of these results are doubtful; see the notes after them.", "structure": {"cell": {"a": 7.545, "b": 12.352, "c": 5.511, "beta": 111.13}, "sites": [["Fr", "4e", 0, 0.147, 0.25], ["Fe", "4e", 0, 0.5013, 0.25], ["S", "8f", 0.1781, 0.4002, 0.0901]], "relaxed_in": "r²SCAN+rVV10", "starting_structure": "a guess, made by putting other elements into another crystal's structure, with its cell estimated from like compounds, by learned potentials and a fit to DFT's volumes"}, "values": {"anisotropy_constant_MJ_per_m3": 0.14, "anisotropy_energy_meV_per_magnetic_atom": 0.11, "easy_axis": "[0.85 0 1]", "hard_axis": "[−0.52 0 1]", "direction_is_clear_of_the_known_error": false, "orbital_moments_μB": {"spins along [0.85 0 1]": {"Fe": 0.036}, "spins along b": {"Fe": 0.032}}}, "ground_state": {"method": "r²SCAN+rVV10", "program": "dft", "energy_above_hull_meV_per_atom": 0, "magnetic_order": "antiferromagnetic"}, "notes_on_the_results": {"notes": ["In the calculated order, spins are opposed in all of the Fe–Fe pairs at 2.76 Å. The real crystal's pattern can be another.", "Spin–orbit coupling is added to the collinear state by second variation. In r²SCAN the spin moments within atomic spheres are Fe ±3.29 μB. Without spin–orbit coupling, and on a rough k-mesh, the gap is about 1.4 eV.", "The easiest direction comes out as [0.85 0 1]. Spins along b cost 0.108 meV per magnetic atom more, and along [−0.52 0 1], the hardest, 0.140. The barrier between the first two is K = 0.144 MJ/m³, to within about 0.048 from the k-points and their smearing. In our tests on insulators semilocal functionals have missed by as much as this K, so which direction is easiest is in some doubt.", "In meV per magnetic atom, the energy along b less that along [0.85 0 1] is made of +0.125 from spin–orbit coupling in second variation and −0.017 from the dipolar fields between the atoms (without a sample's shape). Half the change in each element's spin–orbit energy is Fr +0.045, Fe +0.101, S −0.021. That splits what two elements cause together equally between them, and would add up to the first part if second order were exact.", "Orbital moments are means over a site's atoms, projected on orthogonalised (Löwdin) atomic orbitals, in second variation, and positive where parallel to the atom's spin.", "The dipolar part is summed over the spin density of the run without spin–orbit coupling. It leaves out each atom's field on itself, taking an atom to be all the points that lie nearest to it. With touching spheres as the atoms, it would be −0.018 meV per magnetic atom, in place of −0.017.", "In its projected form, r²SCAN sees the spin density only along the direction that is being tested, so a tilt of the spins away from that direction has no exchange field.", "The finest k-mesh has 288 points, with a smearing of 0.05 eV. The directions are compared by their free energies at that smearing. The PAW data and the cutoff, of 561 eV, are the defaults of the DFT code."]}, "run_times": {"this_property": ["r²SCAN single point (8 atoms, 36 k-points, spin-polarised): 21 s on 4 vCPUs (Intel Xeon).", "NumPy and SciPy, dipolar sum over the spin density: 7 s on 4 vCPUs (Intel Xeon).", "r²SCAN single point with force-theorem magnetic anisotropy, continued from the converged state (8 atoms, 36 k-points, 288-point k-mesh for the non-self-consistent bands, spin-polarised): 2.2 min on 4 vCPUs (Intel Xeon).", "Together these used 11 vCPU-minutes."]}}